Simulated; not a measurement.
{"formula": "Ba2BiInSe5", "space_group": "Cmc2_1", "property": "surface energy and band edges", "of": {"face": "(0 2 1)", "terminations": ["Se, with Se at 0.93 Å and Ba at 1.15 Å beneath it as cut", "Se, with Se at 0.17 Å and Ba at 1.16 Å beneath it as cut"]}, "method": {"name": "r²SCAN+rVV10 on a slab", "program": "dft"}, "notes": ["The cut breaks 12.8 Ba–Se (3.26 to 3.57 Å) bonds per nm², for the two new faces together.", "The slab's two sides differ, so its energy and stress are their means, and any pair of numbers is in the order of the terminations.", "The slab is bare and stoichiometric. A learned potential (PET-OMat) chose its cut.", "The values leave out spin–orbit coupling."], "caution": "Some of these results are doubtful; see the notes after them.", "values": {"mean_surface_energy_J_per_m2": null, "ionisation_energy_eV": null, "electron_affinity_eV": null}, "structure": {"cell": {"a": 4.325, "b": 19.093, "c": 13.23}, "sites": [["Ba", "4a", 0, 0.1134, 0], ["Ba", "4a", 0, 0.129, 0.3735], ["Bi", "4a", 0, 0.2163, 0.6632], ["In", "4a", 0, 0.442, 0.2438], ["Se", "4a", 0, 0.045, 0.6322], ["Se", "4a", 0, 0.2847, 0.0177], ["Se", "4a", 0, 0.3125, 0.32], ["Se", "4a", 0, 0.3585, 0.6843], ["Se", "4a", 0, 0.4957, 0.914]], "relaxed_in": "r²SCAN+rVV10", "starting_structure": "a measured one from the Crystallography Open Database", "slab": {"atoms": 54, "thickness_A": 23.2, "surface_cell": {"a": 4.33, "b": 16.46, "gamma": 82.4}}}, "ground_state": {"method": "r²SCAN+rVV10", "program": "dft", "energy_above_hull_meV_per_atom": 0, "magnetic_order": "none"}, "notes_on_the_results": {"notes": ["As cut, the slab has an electric field inside, from a polar cut or from charge that passes between its sides, and it wasn't relaxed. Another termination of this face needn't have one. Such a field tilts a slab's levels, and makes its energy depend on its thickness. So its figures are unreliable, and none is given as a value.", "The remaining notes are on the crystal's structure and ground state.", "Spin–orbit coupling narrows the gap in r²SCAN+rVV10 little, if at all. In our tests on such compounds of Pb, Bi or Po, that gap was typically 20 to 30% narrower than HSE06's, which may itself be too wide."], "on_the_method": {"known_error": "None applies, since it gives no value."}}, "run_times": {"this_property": ["The learned potential PET-OMat, first guess at the structure, which DFT may not use (18 atoms): 8 s on 4 vCPUs (Intel Xeon).", "The learned potential PET-OMat, screening and relaxations of candidate slabs, 4 runs (at most 128 atoms): from 44 s (1 face) to 7.0 min (14 faces) on 16 vCPUs (AMD EPYC), summing to 11 min.", "r²SCAN+rVV10 relaxation in a fixed cell, 2 runs (36 atoms, 8 k-points, cell with vacuum): 1.9 min (8 steps) and 3.3 min (5 steps) on 4 vCPUs.", "r²SCAN+rVV10 single point (36 atoms, 10 k-points, cell with vacuum): 55 s on 16 vCPUs (Intel Xeon).", "r²SCAN+rVV10 single point, 3 runs: from 38 s (18 atoms, 30 k-points) to 2.6 min (18 atoms, 70 k-points) on 4 vCPUs, summing to 4.3 min.", "r²SCAN+rVV10 relaxation in a fixed cell, 7 runs (cell with vacuum): from 46 s (36 atoms, 4 k-points, 7 steps) to 4.7 min (144 atoms, 2 k-points, 8 steps) on 16 vCPUs (AMD EPYC), summing to 16 min.", "r²SCAN+rVV10 single point, 19 runs: from 32 s (90 atoms, 1 k-point, cell with vacuum) to 4.6 min (54 atoms, 52 k-points, cell with vacuum) on 16 vCPUs (AMD EPYC), summing to 36 min.", "r²SCAN+rVV10 single point, 4 runs: from 36 s (36 atoms, 3 k-points, cell with vacuum) to 49 s (18 atoms, 48 k-points) on 4 vCPUs (AMD EPYC), summing to 2.7 min.", "r²SCAN+rVV10 single point with band energies, 4 runs (cell with vacuum): from 2.4 min (54 atoms, 10 k-points, bands at 21 k-points) to 12 min (144 atoms, 4 k-points, bands at 9 k-points) on 16 vCPUs (AMD EPYC), summing to 27 min.", "r²SCAN+rVV10 single point with band energies, 2 runs (18 atoms, bands at 1 k-point): 28 s (20 k-points) and 34 s (40 k-points) on 4 vCPUs (AMD EPYC).", "HSE06 single point with band energies (18 atoms, 24 k-points, bands at 1 k-point): 67 s on 32 vCPUs (AMD EPYC).", "HSE06 single point, 3 runs (cell with vacuum): from 77 s (36 atoms, 3 k-points) to 2.9 min (90 atoms, 1 k-point) on 16 vCPUs (AMD EPYC), summing to 6.6 min.", "Together these used 28 vCPU-hours.", "These runs were for 8 cuts of its faces together."]}}